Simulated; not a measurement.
{"conductor": "W (bcc)", "boundary": "Σ57 (774)[1-10] symmetric tilt boundary", "disorientation_deg": 44.0, "series": ["The resistance of grain boundaries in W (bcc): symmetric tilt about [1-10]", "The resistance of the Σ57 (774)[1-10] symmetric tilt boundary in cubic conductors"], "method": "Landauer transmission at zero bias between two semi-infinite perfect crystals, from plane-wave PAW DFT in our DFT code, in r²SCAN, PBEsol, LAK (the meta-GGA of Lebeda, Aschebrock and Kümmel) and PBEsol+SOC (with spin–orbit coupling), all on one structure. The junction's potential comes from a slab of 166 atoms, with about 15 Å or more of each crystal, k-points that span 38 Å or more, a Gaussian smearing of 0.1 eV and no search for lower electronic states. Each crystal's potential comes from a bulk run of its own. The plane waves fade out smoothly around 330 eV in r²SCAN, 330 eV in PBEsol, 570 eV in LAK and 330 eV in PBEsol+SOC. The conductance per area, G, is averaged over the electrons' energies at 300 K, with the atoms at rest, and is summed over 445 inequivalent k-points in r²SCAN, which the program refined. With G₁ and G₂ the perfect crystals' ballistic conductances, the specific resistance is 1/G − (1/G₁ + 1/G₂)/2, a formula that takes the arriving electrons' directions to be randomised. 1 fΩ m² is 10⁻¹⁵ Ω m². In r²SCAN, PBEsol, LAK and PBEsol+SOC we left out the program's second self-consistent run, at 300 K and on refined k-points.", "structure_found_by": "The clean boundary is flat, ordered and at 0 K. 1,151 trials on interatomic potentials, ranked by the learned potential PET-MAD, proposed its forms. r²SCAN relaxed the best in a periodic bicrystal, whose boundaries are about 13 Å apart, and this is the lowest that ended soundly, or the simplest that ties with it. It was then set between two perfect crystals at r²SCAN's lattice, which were held at the offset of that bicrystal's grains, and r²SCAN relaxed the 19 Å between them again, in a slab with about 7 Å or more of each.", "tests": "On 15 ordered grain boundaries in 11 conductors, 25 Å of each crystal in the slab changed the resistance by at most 0.5%. Relaxing a region about 10 Å thicker around each of those boundaries changed its resistance by at most 2%. As a second code, SIESTA with TBtrans repeated 200 of our smaller ordered boundaries in PBEsol, on the same structures and by the same formula. Of those, 95 had a guest, and 183 were drawn at random. It gave no result on 2 more. Our DFT code's whole resistance differed from SIESTA's by a median 1.3%, and by at most 20%.", "lab_check": "This method missed its lab check. As a share of what measured polycrystals show for each boundary crossed, which is itself uncertain by up to twofold, the median resistance of clean coincidence boundaries was about 90% in Al, 20% in Cu and 20% in Ni. Against less certain measurements it was about 50% in Au and 80% in Mo. Aluminium's coherent twin resisted 9 times as much as in its one measurement, in each of two programs. Earlier studies by this method missed too, as real boundaries in bulk metals resisted more than the calculated ones.", "doubts": ["Some of these results are doubtful; see the notes after them."], "results": {"r²SCAN": {"specific_resistance_fOhm_m2": 1.59, "conductance_per_fOhm_m2": 0.359, "perfect_crystal's_ballistic_conductance_per_fOhm_m2": 0.836, "percent_of_channels_reflected": 57.1, "program's_estimate_of_the_k_sum's_error_in_the_conductance_percent": 0.8}, "PBEsol": {"specific_resistance_fOhm_m2": 1.45, "conductance_per_fOhm_m2": 0.3944, "perfect_crystal's_ballistic_conductance_per_fOhm_m2": 0.919, "percent_of_channels_reflected": 57.1, "program's_estimate_of_the_k_sum's_error_in_the_conductance_percent": 0.9}, "LAK": {"specific_resistance_fOhm_m2": 1.84, "conductance_per_fOhm_m2": 0.3109, "perfect_crystal's_ballistic_conductance_per_fOhm_m2": 0.728, "percent_of_channels_reflected": 57.3, "program's_estimate_of_the_k_sum's_error_in_the_conductance_percent": 0.8}, "PBEsol+SOC": {"specific_resistance_fOhm_m2": 1.62, "conductance_per_fOhm_m2": 0.3457, "perfect_crystal's_ballistic_conductance_per_fOhm_m2": 0.783, "percent_of_channels_reflected": 55.9, "program's_estimate_of_the_k_sum's_error_in_the_conductance_percent": 0.9}}, "range_across_methods_as_percent_of_their_mean": 24.4, "resistivity_that_one_such_boundary_across_a_line_every_10_nm_would_add_uOhm_cm": {"r²SCAN": 15.9, "PBEsol": 14.5, "LAK": 18.4, "PBEsol+SOC": 16.2}, "copper_calculated_likewise": {"boundary": "Σ5 (210)[001] symmetric tilt boundary", "specific_resistance_fOhm_m2": {"r²SCAN": 0.142, "PBEsol": 0.14, "LAK": 0.146}, "this_boundary's_over_that": {"r²SCAN": 11, "PBEsol": 10, "LAK": 13}}, "the_boundary": {"about": "In r²SCAN, for the clean boundary in the periodic bicrystal. A bond joins atoms within 3.83 Å. An atom is disturbed if its neighbours lie, as a root mean square, over a tenth of the shortest bond from their places in either grain.", "lattice_constants_A": [3.169, 3.169, 3.169], "energy_J_m2": 2.937, "excess_volume_A3_per_A2": 0.3, "repeat's_area_A2": 53.6, "the_boundary's_plane_is": "no mirror or glide plane", "disturbed_atoms_per_nm2": 31.7, "net_bonds_missing_per_nm2": 13.1, "shortest_distances_A": {"bicrystal": {"W–W": 2.46}, "bulk": {"W–W": 2.74}}}, "its_electrons": {"method": "r²SCAN", "percent_reflected_at_0.15_eV_below_the_Fermi_level_at_it_and_0.15_eV_above": [54, 57, 60], "least_and_most_Bader_charge_e": {"between_the_crystals": {"W": [-0.22, 0.11]}, "in_the_lower_crystal": {"W": 0.01}}}, "structure": {"repeat_in_the_plane_A": [[4.4816, 0.0, 0.0], [-2.2408, 11.9627, 0.0]], "lower_crystal": {"fills_the_heights_below_A": 3.409, "vectors_A": [[-4.4816, 0.0, 0.0], [-2.2408, -11.9627, 0.0], [0.0, 5.2468, 0.2968]], "atoms_A": [["W", 0.0, 4.029, 6.526]]}, "atoms_between_A": [["W", 2.241, 11.372, 3.561], ["W", 0.0, 4.665, 3.852], ["W", 0.0, 9.906, 4.158], ["W", 2.241, 3.194, 4.441], ["W", 2.241, 8.443, 4.749], ["W", 0.0, 1.723, 5.032], ["W", 0.0, 6.977, 5.338], ["W", 2.241, 0.248, 5.629], ["W", 2.241, 5.514, 5.925], ["W", 2.241, 10.743, 6.235], ["W", 0.0, 4.04, 6.51], ["W", 0.0, 9.275, 6.839], ["W", 2.241, 2.566, 7.091], ["W", 2.241, 7.82, 7.433], ["W", 0.0, 1.083, 7.698], ["W", 0.0, 6.352, 8.017], ["W", 0.0, 11.567, 8.295], ["W", 2.241, 4.897, 8.575], ["W", 2.241, 10.104, 8.945], ["W", 0.0, 3.403, 9.168], ["W", 0.0, 8.64, 9.534], ["W", 2.241, 1.933, 9.71], ["W", 2.241, 7.198, 10.172], ["W", 0.0, 0.448, 10.384], ["W", 0.0, 5.747, 10.694], ["W", 0.0, 10.938, 10.942], ["W", 2.241, 4.31, 11.111], ["W", 2.241, 9.441, 11.728], ["W", 0.0, 2.755, 11.838], ["W", 0.0, 7.969, 12.15], ["W", 2.241, 1.275, 12.204], ["W", 2.241, 3.682, 13.486], ["W", 0.0, 10.46, 13.493], ["W", 0.0, 5.204, 13.515], ["W", 2.241, 11.889, 13.761], ["W", 2.241, 6.706, 14.011], ["W", 2.241, 1.37, 14.752], ["W", 0.0, 8.108, 14.813], ["W", 0.0, 2.885, 15.19], ["W", 2.241, 9.606, 15.361], ["W", 2.241, 4.423, 15.85], ["W", 0.0, 11.055, 16.05], ["W", 0.0, 5.861, 16.277], ["W", 0.0, 0.57, 16.63], ["W", 2.241, 7.324, 16.859], ["W", 2.241, 2.05, 17.288], ["W", 0.0, 8.756, 17.486], ["W", 0.0, 3.532, 17.834], ["W", 2.241, 10.232, 18.091], ["W", 2.241, 5.022, 18.411], ["W", 0.0, 11.696, 18.711], ["W", 0.0, 6.477, 18.991], ["W", 0.0, 1.214, 19.311], ["W", 2.241, 7.939, 19.575], ["W", 2.241, 2.695, 19.912], ["W", 0.0, 9.403, 20.184], ["W", 0.0, 4.169, 20.49], ["W", 2.241, 10.869, 20.781], ["W", 2.241, 5.637, 21.083], ["W", 2.241, 0.377, 21.38], ["W", 0.0, 7.101, 21.666], ["W", 0.0, 1.849, 21.973], ["W", 2.241, 8.566, 22.261], ["W", 2.241, 3.316, 22.56]], "upper_crystal": {"fills_the_heights_above_A": 22.709, "vectors_A": [[4.4816, 0.0, 0.0], [2.2408, 11.9627, 0.0], [0.0, -5.2468, 0.2968]], "atoms_A": [["W", 2.241, 7.933, 19.593]]}}, "notes_on_the_results": {"doubts": ["In the transmission's longer slab r²SCAN leaves a force of 0.13 eV/Å on a relaxed atom."]}, "run_times": ["r²SCAN relaxation between two leads, in our DFT code (112 atoms): 21 s on one H100.", "r²SCAN transmission in our DFT code (166 atoms): 208 s on one H100.", "PBEsol transmission in our DFT code (166 atoms): 215 s on one H100.", "LAK transmission in our DFT code (166 atoms): 232 s on one H100.", "PBEsol+SOC transmission in our DFT code (166 atoms): 881 s on one H100."]}